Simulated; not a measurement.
{"formula": "Ba5Pt5Zn2", "space_group": "C2/m", "property": "Bader charges", "method": {"name": "r²SCAN, with Bader's analysis of the density", "program": "our DFT code", "known_error": "In our tests on over 100 crystals, our DFT code's and VASP's mean charges of an element differed by 0.01 e in the median, and by about 0.3 e at most, in perchlorates, where our DFT code's match a calculation with all the electrons."}, "notes": ["Sites are numbered by element in the order of the structure's list, and are given only where an element's atoms differ by 0.05 e or more.", "A Bader charge is not an oxidation state: in a salt it's usually smaller, and in an alloy it also counts how the atoms share the space.", "Our own script averages the atoms' charges, and gives any maximum of the density on a bond between two like atoms of a non-metal or metalloid to those atoms.", "Electrons between the atoms, as in an electride, count as an atom's unless the density has a maximum there.", "The values leave out spin–orbit coupling."], "structure": {"cell": {"a": 15.814, "b": 4.289, "c": 12.367, "beta": 127.49}, "sites": [["Ba", "2a", 0, 0, 0], ["Ba", "4i", 0.3222, 0, 0.4165], ["Ba", "4i", 0.3667, 0, 0.1711], ["Pt", "2c", 0, 0, 0.5], ["Pt", "4i", 0.0613, 0, 0.3309], ["Pt", "4i", 0.308, 0, 0.8598], ["Zn", "4i", 0.3877, 0, 0.7305]], "relaxed_in": "r²SCAN", "starting_structure": "a calculated one from the Alexandria database"}, "values": {"mean_charges_e": {"Ba": 1.25, "Pt": -1.28, "Zn": 0.07}, "charges_of_unlike_sites_e": {"Pt1": -1.05, "Pt2": -1.23, "Pt3": -1.43}, "mean_basin_volumes_Å3": {"Ba": 26.5, "Pt": 32.7, "Zn": 18.5}}, "ground_state": {"method": "r²SCAN", "program": "our DFT code", "energy_above_hull_meV_per_atom": 67, "magnetic_order": "none"}, "run_times": {"this_property": ["Our DFT code, r²SCAN single point with Bader charges (12 atoms, 300 k-points): 26 s on 16 vCPUs (Intel Xeon)."]}}